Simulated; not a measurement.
{"formula": "K3Ga2(PO4)3", "space_group": "Pna2_1", "property": "effective masses", "method": {"name": "r²SCAN without spin–orbit coupling or phonons, as the bare bands' conductivity masses, averaged over each edge's carriers at 300 K", "program": "The DFT code and BoltzTraP2 26.3.1", "known_error": "We have no test on bands as narrow as its holes', whose masses depend strongly on the functional, and whose real carriers often hop as small polarons, while in our tests the electrons' masses of 12 semiconductors were 8% off HSE06's."}, "notes": ["A carrier's mass is the harmonic mean over directions.", "The distance to the next band is the least at one k-point, among the states within 0.1 eV of the edge.", "A density-of-states mass gives the effective density of states at 300 K, and can lie under the conductivity mass where a band isn't parabolic.", "Values are capped at 50 mₑ. A heavier mass is only rough, and the interpolation's noise can make it far too light.", "The remaining notes are on the crystal's structure and ground state.", "The gap in r²SCAN is typically 20 to 30% too narrow, by our tests."], "values": {"electron_mass_mₑ": 0.57, "electron_masses_by_direction_mₑ": {"along c": 0.57, "along b": 0.57, "along a": 0.58}, "electron_density_of_states_mass_mₑ": 0.57, "effective_density_of_conduction_states_at_300_K_per_cm3": 1.1e+19, "conduction_bottom_at": "Γ", "distance_to_the_next_conduction_band_eV": 0.3, "hole_mass_mₑ": "over 50", "hole_masses_by_direction_mₑ": {"along c": "over 50", "along a": "over 50", "along b": "over 50"}, "hole_density_of_states_mass_mₑ": 21, "effective_density_of_valence_states_at_300_K_per_cm3": 2.5e+21, "valence_top_at": "Γ", "distance_to_the_next_valence_band_eV": 0.0}, "structure": {"cell": {"a": 8.697, "b": 17.047, "c": 8.424}, "sites": [["K", "4a", 0.0084, 0.098, 0], ["K", "4a", 0.0478, 0.8527, 0.0281], ["K", "4a", 0.1804, 0.4902, 0.726], ["Ga", "4a", 0.1319, 0.3321, 0.1839], ["Ga", "4a", 0.1535, 0.6595, 0.197], ["P", "4a", 0.1517, 0.2853, 0.837], ["P", "4a", 0.2043, 0.6867, 0.8282], ["P", "4a", 0.2379, 0.9974, 0.7565], ["O", "4a", 0.0312, 0.29, 0.701], ["O", "4a", 0.0355, 0.6576, 0.8133], ["O", "4a", 0.0602, 0.2955, 0.9944], ["O", "4a", 0.0933, 0.0353, 0.6937], ["O", "4a", 0.1209, 0.556, 0.2319], ["O", "4a", 0.1822, 0.1333, 0.2509], ["O", "4a", 0.209, 0.1987, 0.8406], ["O", "4a", 0.2098, 0.7728, 0.7652], ["O", "4a", 0.219, 0.4268, 0.1438], ["O", "4a", 0.2214, 0.8435, 0.3134], ["O", "4a", 0.2318, 0.9715, 0.9276], ["O", "4a", 0.2366, 0.6931, 0.0091]], "relaxed_in": "r²SCAN", "starting_structure": "a measured one from the Crystallography Open Database"}, "ground_state": {"method": "r²SCAN", "program": "dft", "energy_above_hull_meV_per_atom": 0, "magnetic_order": "none"}, "notes_on_the_results": {"notes": ["Holes, whose edge lies at Γ: 58 mₑ along c, 120 along a and over 17000 along b, with a harmonic mean of 120. Their density-of-states mass, with all bands and valleys, is 21.3 mₑ. Two bands meet at the edge, to within 5 meV."]}, "run_times": {"this_property": ["r²SCAN single point with band energies, 6 runs (80 atoms, 8 k-points): from 27 s (bands at 16 k-points) to 9.8 min (bands at 320 k-points) on 16 vCPUs, summing to 28 min.", "BoltzTraP2, band interpolation and Boltzmann transport (80 atoms, 10 bands, 223 irreducible k-points): 4 s on 4 vCPUs (Intel Xeon).", "Together these used 7.4 vCPU-hours."]}}